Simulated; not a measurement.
{"formula": "Rh5Ir2Pt", "space_group": "I4/mmm", "property": "Bader charges", "method": {"name": "r²SCAN, with Bader's analysis of the density", "program": "our DFT code", "known_error": "In our tests on over 100 crystals, our DFT code's and VASP's mean charges of an element differed by 0.01 e in the median, and by about 0.3 e at most, in perchlorates, where our DFT code's match a calculation with all the electrons."}, "notes": ["A Bader charge is not an oxidation state: in a salt it's usually smaller, and in an alloy it also counts how the atoms share the space.", "Our own script averages the atoms' charges, and gives any maximum of the density on a bond between two like atoms of a non-metal or metalloid to those atoms.", "Electrons between the atoms, as in an electride, count as an atom's unless the density has a maximum there.", "The values leave out spin–orbit coupling."], "values": {"mean_charges_e": {"Rh": 0.1, "Ir": -0.07, "Pt": -0.35}, "mean_basin_volumes_Å3": {"Rh": 13.4, "Ir": 14.7, "Pt": 16.0}}, "structure": {"cell": {"a": 3.825, "c": 15.341}, "sites": [["Rh", "2a", 0, 0, 0], ["Rh", "8g", 0, 0.5, 0.1276], ["Ir", "4e", 0, 0, 0.2506], ["Pt", "2b", 0, 0, 0.5]], "relaxed_in": "r²SCAN", "starting_structure": "a calculated one from the Alexandria database"}, "ground_state": {"method": "r²SCAN", "program": "our DFT code", "energy_above_hull_meV_per_atom": 1, "magnetic_order": "none"}, "run_times": {"this_property": ["Our DFT code, r²SCAN single point with Bader charges (8 atoms, 800 k-points): 20 s on 4 vCPUs (AMD EPYC)."]}}